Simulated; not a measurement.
{"formula": "MgMoO4", "space_group": "P2/c", "property": "core-level binding energy in X-ray photoemission", "of": {"line": "Mg 2p3/2"}, "method": {"name": "HSE06 without the valence electrons' spin–orbit coupling, with a core electron taken out of one atom in a supercell of 48 atoms, and the valence electrons relaxed (ΔSCF)", "program": "dft", "known_error": "In our tests without moments, this calculation in HSE06 missed 25 measured lines of B to Ti by 0.45 eV on average, mostly on the low side."}, "notes": ["The hole leaves the supercell charged. The DFT code adds 0.58 eV for its periodic images, with the electrons' permittivity of 4.0 to 5.1 that it gives in r²SCAN.", "Counted from the valence band's top, an energy tells as much of that top as of the atom's charge, and a spectrum that is counted from the Fermi level would lie higher.", "The energies are the calculation's own, with no measured line to set their scale. In the supercell, the DFT code's search for a lower state of the electrons was off. Satellites, vibrations and surfaces are left out.", "The remaining notes are on the crystal's structure and ground state.", "The gap in r²SCAN is typically 20 to 30% too narrow, by our tests."], "caution": "The crystal's structure or ground state is in some doubt; see the notes after the results.", "values": {"binding_energy_from_the_valence_band_top_eV": 46.83, "counted_from": "the valence band's top"}, "structure": {"cell": {"a": 4.691, "b": 5.701, "c": 4.884, "beta": 89.98}, "sites": [["Mg", "2e", 0, 0.177, 0.25], ["Mo", "2f", 0.5, 0.6895, 0.25], ["O", "4g", 0.2438, 0.1217, 0.5975], ["O", "4g", 0.2836, 0.3931, 0.0591]], "relaxed_in": "r²SCAN", "starting_structure": "a calculated one from the Materials Cloud three-dimensional crystals database, as copied in the data set Massive Atomic Diversity"}, "ground_state": {"method": "r²SCAN", "program": "dft", "energy_above_hull_meV_per_atom": 6, "magnetic_order": "none"}, "notes_on_the_results": {"notes": ["The same calculation in plain r²SCAN gives 48.91 eV. Part of that difference is the core's own, and alike in all of the element's crystals.", "The remaining notes are on the crystal's structure and ground state.", "The crystal lies 6 meV per atom above another structure of this formula, a measured one (COD 2300504) in space group C2/m."]}, "run_times": {"this_property": ["HSE06 single point (12 atoms, 32 k-points): 10 s on 16 vCPUs (AMD EPYC).", "r²SCAN DFPT permittivity and Born charges with their ground state (12 atoms, 150 k-points, further k-points of its own for the field's response): 9 s on 16 vCPUs (AMD EPYC).", "pydefect, image-charge correction: 1 s on 4 vCPUs (AMD EPYC).", "HSE06 ΔSCF core-level binding energy from a ground state and a spin-polarised core-hole run (48 atoms, 2×2×2 k-mesh): 7.7 min on 16 vCPUs (AMD EPYC).", "r²SCAN single point (12 atoms, 32 k-points): 6 s on 4 vCPUs (AMD EPYC).", "r²SCAN ΔSCF core-level binding energy from a ground state and a spin-polarised core-hole run (48 atoms, 2×2×2 k-mesh): 25 s on 16 vCPUs (AMD EPYC).", "Together these used 2.2 vCPU-hours."]}}